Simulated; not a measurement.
{"material": "Sr(111) on LaScO₃(100) (orthorhombic perovskite structure)", "family": "metal films on oxides and halides", "design": {"metal": "Sr(111)", "substrate": "LaScO3(100)"}, "interface": "Sr(111) on LaScO₃(100) (orthorhombic perovskite structure)", "metal_structure": "fcc", "model": "A clean film on a clean face, at 0 K. It is strained to a common cell with at least six of its atoms to a layer, and never to a smaller one or a multiple of that, even where the two lattices match, so it usually meets the face at many different sites. The work of adhesion is the work to part them, or twice the metal's surface energy if that is less. The contact angle follows from it by the Young–Dupré equation.", "method": "r²SCAN+rVV10 with PAW at 450 eV, in the DFT code. The learned potential PET-MAD searched for the face's reconstruction and the film's placing, and DFT relaxed the lowest that it found, with the ceramic's lower half held and the film's outer layers rigid. There is no dipole correction. Each material's crystal and surface energy, and an insulator's band edges, were calculated once beforehand, and aren't among this design's timed runs.", "check_against_measurements": {"summary": "The work of adhesion was compared with published wetting, mostly read at second hand (Harding 1970, Ogino 1973, Li 1992, Gladkikh 2015, and others). Nearly all is of liquid drops, whose works were divided by 0.78, the median ratio of the liquids' measured tensions to the calculated surface energies. On 46 pairs, changes were 0.73 J/m² off, against 0.84 for predicting none, but changes of substrate alone were no better than predicting none, and Fe, Co and Ni on silica came out about 1 J/m² too low. So the least change is supported only for a change of metal. A single contact angle, fitted to all pairs, does better, at 0.60. Pairs that reacted in the laboratory were left out, though some are allowed here, such as Ti on MgO. The angle was not scored, and the height and the barrier are unchecked. Three pairs that were found later, on Y₂O₃ and BaTiO₃, were missed by 0.4 to 0.6 J/m², and leave those figures nearly as they are. Only 16 of the listed crystals were compared, so the rest are unchecked, as are films of Sb, Bi and compounds.", "properties": {"work of adhesion": {"bar": "missed, with an error in a change of 0.73 J/m² where at most 0.45 was allowed, and 73% of signs right where 80% were needed", "least_change_taken_as_resolved": "0.8 J/m²"}}, "failed": {"a work of adhesion's change between two substrates": "an error in a change of 0.68 J/m², against a bar of 0.45 and 0.60 for predicting no change"}}, "known_limit": "The work to part is the strained film's, while the metal's surface energy is the unstrained one. The contact angle, the cap on the work of adhesion and any interface energy therefore mix the two, and may be biased where the strain changes the film's area by over 5%, as it does in this cell. The size of that bias wasn't calculated.", "warnings": ["To fit the cell, the film is strained by over 7% in one direction, far more than a thick film would hold. The work to part is that strained film's, while the metal's surface energy, which sets the contact angle and caps the work of adhesion, is the unstrained one."], "work_of_adhesion_J_per_m2": 0.86, "work_to_part_J_per_m2": 0.92, "work_to_part_before_sides_relax_J_per_m2": 1.17, "work_to_part_by_PET_MAD_J_per_m2": 0.76, "given_back_as_sides_relax_J_per_m2": {"film": 0.04, "ceramic": 0.21}, "contact_angle_degrees": 0, "metal_surface_energy_J_per_m2": 0.43, "ceramic_surface_energy_mean_of_both_faces_J_per_m2": 1.45, "first_layer_above_highest_ceramic_atom_angstrom": 2.28, "first_layer_to_nearest_ceramic_atom": {"Sr–O": {"least_angstrom": 2.36, "mean_angstrom": 2.74, "film_atoms": 8, "film_atoms_near_the_least": 6, "near_means_within_angstrom": 0.35}, "Sr–La": {"least_angstrom": 3.83, "mean_angstrom": 4.12, "film_atoms": 8, "film_atoms_near_the_least": 5, "near_means_within_angstrom": 0.35}, "Sr–Sc": {"least_angstrom": 3.39, "mean_angstrom": 3.84, "film_atoms": 8, "film_atoms_near_the_least": 3, "near_means_within_angstrom": 0.35}}, "in_the_top_angstrom_of_a_cell_of_the_bare_face": "4 O, 1 La and 2 Sc", "area_angstrom2": 137.2, "film_principal_strains": [0.0865, -0.0095], "angle_as_laid_between_film_shortest_in_plane_bond_and_face_shortest_repeat_degrees": 0.0, "k_mesh": [3, 2, 1], "electron_barrier_with_HSE06_edges_eV": 1.24, "ceramic_HSE06_gap_on_its_mesh_eV": 5.86, "barrier_range_over_the_middle_atoms_eV": 0.18, "barrier_definition": "The bulk's HSE06 conduction edge, lined up on the electrostatic potential at the slab's middle atoms, less the slab's r²SCAN+rVV10 Fermi level. The range is the span of those atoms' line-ups. That span is between single sites of a thin, relaxed slab, and isn't the mean's error. In 173 test designs the innermost atoms alone moved the mean by at most about 0.25 eV.", "bulk_HSE06_and_r2SCAN_edges_seconds_on_16_CPUs": 309, "crystals": ["LaScO₃ is indexed in Pnma, with a = 5.776 Å, b = 8.071 Å, c = 5.665 Å, as DFT relaxed it. It started from the Crystallography Open Database's entry 1532823, which PET-MAD relaxed first."], "structure_relaxed_by_PET_MAD": {"cell_angstrom": [[-8.071, 0.0, 0.0], [0.0, -16.994, 0.0], [0.0, 0.0, 34.385]], "elements": ["O", "O", "O", "O", "O", "O", "La", "La", "La", "O", "O", "O", "Sc", "Sc", "Sc", "Sc", "Sc", "Sc", "O", "O", "O", "La", "La", "La", "O", "O", "O", "O", "O", "O", "O", "O", "O", "O", "O", "O", "La", "La", "La", "O", "O", "O", "Sc", "Sc", "Sc", "Sc", "Sc", "Sc", "O", "O", "O", "La", "La", "La", "O", "O", "O", "O", "O", "O", "O", "O", "O", "O", "O", "O", "La", "La", "La", "O", "O", "O", "Sc", "Sc", "Sc", "Sc", "Sc", "Sc", "O", "O", "O", "La", "La", "La", "O", "O", "O", "O", "O", "O", "O", "O", "O", "O", "O", "O", "La", "La", "La", "O", "O", "O", "Sc", "Sc", "Sc", "Sc", "Sc", "Sc", "O", "O", "O", "La", "La", "La", "O", "O", "O", "O", "O", "O", "Sr", "Sr", "Sr", "Sr", "Sr", "Sr", "Sr", "Sr", "Sr", "Sr", "Sr", "Sr", "Sr", "Sr", "Sr", "Sr", "Sr", "Sr", "Sr", "Sr", "Sr", "Sr", "Sr", "Sr", "Sr", "Sr", "Sr", "Sr", "Sr", "Sr", "Sr", "Sr"], "positions_angstrom": [[-4.155, -10.438, 5.501], [-4.155, -4.773, 5.501], [-4.155, -16.102, 5.501], [-7.952, -10.438, 5.5], [-7.952, -4.773, 5.5], [-7.952, -16.102, 5.5], [-2.018, -5.555, 6.211], [-2.018, -16.884, 6.211], [-2.018, -11.22, 6.211], [-6.054, -7.992, 6.114], [-6.054, -2.327, 6.114], [-6.054, -13.656, 6.114], [-7.97, -8.661, 6.434], [-7.97, -2.997, 6.434], [-7.97, -14.326, 6.434], [-4.138, -8.661, 6.433], [-4.138, -2.997, 6.433], [-4.138, -14.326, 6.433], [-2.018, -8.872, 6.499], [-2.018, -3.208, 6.499], [-2.018, -14.537, 6.499], [-6.055, -11.359, 6.536], [-6.055, -5.694, 6.536], [-6.055, -0.03, 6.536], [-3.653, -6.863, 7.526], [-3.653, -1.199, 7.526], [-3.653, -12.528, 7.526], [-0.382, -6.863, 7.526], [-0.382, -1.199, 7.526], [-0.382, -12.528, 7.526], [-4.447, -9.61, 8.154], [-4.447, -3.946, 8.154], [-4.447, -15.275, 8.154], [-7.659, -9.612, 8.153], [-7.659, -3.947, 8.153], [-7.659, -15.276, 8.153], [-2.019, -8.396, 8.971], [-2.019, -2.731, 8.971], [-2.019, -14.06, 8.971], [-6.054, -6.23, 9.076], [-6.054, -0.566, 9.076], [-6.054, -11.895, 9.076], [-8.049, -11.358, 9.234], [-8.049, -5.694, 9.234], [-8.049, -0.029, 9.234], [-4.059, -11.358, 9.233], [-4.059, -5.694, 9.233], [-4.059, -0.029, 9.233], [-2.018, -10.8, 9.326], [-2.018, -5.135, 9.326], [-2.018, -16.464, 9.326], [-6.054, -8.556, 9.602], [-6.054, -2.891, 9.602], [-6.054, -14.22, 9.602], [-3.618, -7.339, 10.446], [-3.618, -1.675, 10.446], [-3.618, -13.004, 10.446], [-0.418, -7.339, 10.446], [-0.418, -1.675, 10.446], [-0.418, -13.004, 10.446], [-4.412, -10.184, 11.018], [-4.398, -4.527, 11.029], [-4.44, -15.842, 11.009], [-7.696, -10.19, 11.026], [-7.681, -4.523, 11.028], [-7.695, -15.847, 11.007], [-2.027, -5.708, 11.797], [-1.998, -0.05, 11.795], [-2.021, -11.368, 11.812], [-6.061, -7.986, 12.102], [-6.044, -2.315, 12.097], [-6.058, -13.645, 12.157], [-0.043, -8.505, 12.157], [-0.029, -2.842, 12.182], [-0.045, -14.17, 12.159], [-4.003, -8.5, 12.178], [-3.993, -2.846, 12.171], [-3.997, -14.164, 12.143], [-2.023, -9.055, 12.398], [-2.011, -3.396, 12.411], [-2.023, -14.718, 12.368], [-6.043, -11.224, 12.397], [-6.033, -5.586, 12.39], [-6.083, -16.916, 12.373], [-3.586, -6.791, 13.345], [-3.551, -1.151, 13.334], [-3.607, -12.45, 13.336], [-0.453, -6.795, 13.319], [-0.449, -1.128, 13.347], [-0.464, -12.489, 13.367], [-4.418, -9.638, 13.927], [-4.368, -3.957, 13.986], [-4.354, -15.285, 13.922], [-7.76, -9.632, 13.963], [-7.686, -3.941, 13.954], [-7.72, -15.333, 13.906], [-1.986, -8.468, 14.847], [-2.025, -2.803, 14.865], [-2.04, -14.114, 14.817], [-6.049, -6.103, 14.785], [-6.036, -0.415, 14.78], [-6.077, -11.724, 14.797], [-0.093, -11.436, 15.028], [-0.09, -5.712, 14.935], [-0.072, -0.074, 15.031], [-3.96, -11.37, 15.013], [-3.959, -5.778, 15.042], [-3.924, -0.056, 14.92], [-2.017, -10.772, 15.317], [-2.021, -5.098, 15.314], [-2.008, -16.398, 15.34], [-6.103, -8.4, 15.166], [-6.012, -2.7, 15.187], [-6.044, -14.022, 15.024], [-3.88, -7.59, 16.118], [-3.871, -1.649, 16.224], [-3.912, -13.137, 16.087], [-0.154, -7.373, 16.143], [-0.135, -1.876, 16.099], [-0.162, -13.252, 16.165], [-12.109, -12.92, 18.445], [-7.973, -10.62, 18.705], [-12.053, -17.418, 18.374], [-8.124, -14.602, 18.279], [-12.166, -21.284, 18.685], [-8.106, -19.094, 18.474], [-12.062, -25.459, 18.386], [-8.066, -23.583, 18.424], [-6.555, -12.844, 21.946], [-10.6, -10.729, 21.925], [-6.533, -17.071, 21.883], [-10.579, -14.986, 21.866], [-6.614, -21.319, 21.942], [-10.606, -19.209, 21.968], [-6.524, -25.547, 21.951], [-10.585, -23.475, 21.945], [-9.032, -12.848, 25.382], [-4.996, -10.724, 25.382], [-9.032, -17.097, 25.382], [-4.996, -14.972, 25.382], [-9.032, -21.345, 25.382], [-4.996, -19.221, 25.382], [-9.032, -25.594, 25.382], [-4.996, -23.469, 25.382], [-11.723, -12.848, 28.884], [-7.687, -10.724, 28.884], [-11.723, -17.097, 28.884], [-7.687, -14.972, 28.884], [-11.723, -21.345, 28.884], [-7.687, -19.221, 28.884], [-11.723, -25.594, 28.884], [-7.687, -23.469, 28.884]]}, "structure_relaxed_by_DFT": {"cell_angstrom": [[-8.071, 0.0, 0.0], [0.0, -16.994, 0.0], [0.0, 0.0, 34.385]], "elements": ["O", "O", "O", "O", "O", "O", "La", "La", "La", "O", "O", "O", "Sc", "Sc", "Sc", "Sc", "Sc", "Sc", "O", "O", "O", "La", "La", "La", "O", "O", "O", "O", "O", "O", "O", "O", "O", "O", "O", "O", "La", "La", "La", "O", "O", "O", "Sc", "Sc", "Sc", "Sc", "Sc", "Sc", "O", "O", "O", "La", "La", "La", "O", "O", "O", "O", "O", "O", "O", "O", "O", "O", "O", "O", "La", "La", "La", "O", "O", "O", "Sc", "Sc", "Sc", "Sc", "Sc", "Sc", "O", "O", "O", "La", "La", "La", "O", "O", "O", "O", "O", "O", "O", "O", "O", "O", "O", "O", "La", "La", "La", "O", "O", "O", "Sc", "Sc", "Sc", "Sc", "Sc", "Sc", "O", "O", "O", "La", "La", "La", "O", "O", "O", "O", "O", "O", "Sr", "Sr", "Sr", "Sr", "Sr", "Sr", "Sr", "Sr", "Sr", "Sr", "Sr", "Sr", "Sr", "Sr", "Sr", "Sr", "Sr", "Sr", "Sr", "Sr", "Sr", "Sr", "Sr", "Sr", "Sr", "Sr", "Sr", "Sr", "Sr", "Sr", "Sr", "Sr"], "positions_angstrom": [[-4.155, -10.438, 5.501], [-4.155, -4.773, 5.501], [-4.155, -16.102, 5.501], [-7.952, -10.438, 5.5], [-7.952, -4.773, 5.5], [-7.952, -16.102, 5.5], [-2.018, -5.555, 6.211], [-2.018, -16.884, 6.211], [-2.018, -11.22, 6.211], [-6.054, -7.992, 6.114], [-6.054, -2.327, 6.114], [-6.054, -13.656, 6.114], [-7.97, -8.661, 6.434], [-7.97, -2.997, 6.434], [-7.97, -14.326, 6.434], [-4.138, -8.661, 6.433], [-4.138, -2.997, 6.433], [-4.138, -14.326, 6.433], [-2.018, -8.872, 6.499], [-2.018, -3.208, 6.499], [-2.018, -14.537, 6.499], [-6.055, -11.359, 6.536], [-6.055, -5.694, 6.536], [-6.055, -0.03, 6.536], [-3.653, -6.863, 7.526], [-3.653, -1.199, 7.526], [-3.653, -12.528, 7.526], [-0.382, -6.863, 7.526], [-0.382, -1.199, 7.526], [-0.382, -12.528, 7.526], [-4.447, -9.61, 8.154], [-4.447, -3.946, 8.154], [-4.447, -15.275, 8.154], [-7.659, -9.612, 8.153], [-7.659, -3.947, 8.153], [-7.659, -15.276, 8.153], [-2.019, -8.396, 8.971], [-2.019, -2.731, 8.971], [-2.019, -14.06, 8.971], [-6.054, -6.23, 9.076], [-6.054, -0.566, 9.076], [-6.054, -11.895, 9.076], [-8.049, -11.358, 9.234], [-8.049, -5.694, 9.234], [-8.049, -0.029, 9.234], [-4.059, -11.358, 9.233], [-4.059, -5.694, 9.233], [-4.059, -0.029, 9.233], [-2.018, -10.8, 9.326], [-2.018, -5.135, 9.326], [-2.018, -16.464, 9.326], [-6.054, -8.556, 9.602], [-6.054, -2.891, 9.602], [-6.054, -14.22, 9.602], [-3.618, -7.339, 10.446], [-3.618, -1.675, 10.446], [-3.618, -13.004, 10.446], [-0.418, -7.339, 10.446], [-0.418, -1.675, 10.446], [-0.418, -13.004, 10.446], [-4.423, -10.185, 10.985], [-4.412, -4.526, 10.993], [-4.44, -15.845, 10.977], [-7.691, -10.187, 10.989], [-7.68, -4.522, 10.988], [-7.688, -15.846, 10.974], [-2.028, -5.724, 11.844], [-2.006, -0.058, 11.832], [-2.017, -11.382, 11.852], [-6.06, -7.991, 12.04], [-6.048, -2.325, 12.035], [-6.056, -13.646, 12.062], [-0.032, -8.518, 12.169], [-0.025, -2.856, 12.19], [-0.03, -14.184, 12.173], [-4.013, -8.518, 12.189], [-4.007, -2.862, 12.181], [-4.01, -14.175, 12.154], [-2.02, -9.053, 12.35], [-2.016, -3.396, 12.359], [-2.022, -14.717, 12.319], [-6.054, -11.254, 12.411], [-6.043, -5.606, 12.404], [-6.081, -16.943, 12.382], [-3.613, -6.802, 13.309], [-3.597, -1.148, 13.294], [-3.622, -12.459, 13.297], [-0.415, -6.797, 13.292], [-0.426, -1.128, 13.293], [-0.439, -12.492, 13.329], [-4.435, -9.656, 13.906], [-4.388, -3.964, 13.959], [-4.379, -15.294, 13.897], [-7.732, -9.659, 13.933], [-7.679, -3.959, 13.923], [-7.704, -15.327, 13.892], [-1.983, -8.494, 14.856], [-2.05, -2.823, 14.873], [-2.039, -14.139, 14.816], [-6.046, -6.138, 14.738], [-6.051, -0.453, 14.729], [-6.071, -11.801, 14.746], [-0.069, -11.466, 15.044], [-0.071, -5.717, 14.96], [-0.065, -0.095, 15.016], [-3.975, -11.399, 15.005], [-3.977, -5.796, 15.05], [-3.958, -0.068, 14.928], [-2.014, -10.81, 15.198], [-2.028, -5.128, 15.194], [-2.013, -16.437, 15.2], [-6.111, -8.422, 15.185], [-6.018, -2.74, 15.224], [-6.034, -14.085, 15.12], [-3.86, -7.577, 16.097], [-3.873, -1.68, 16.165], [-3.876, -13.142, 16.056], [-0.182, -7.4, 16.094], [-0.183, -1.848, 16.066], [-0.176, -13.247, 16.148], [-12.085, -12.9, 18.401], [-7.936, -10.625, 18.72], [-12.091, -17.427, 18.302], [-8.144, -14.546, 18.277], [-12.199, -21.332, 18.755], [-8.165, -19.086, 18.419], [-12.048, -25.41, 18.365], [-8.104, -23.581, 18.359], [-6.525, -12.818, 21.955], [-10.558, -10.723, 21.884], [-6.495, -17.046, 21.805], [-10.513, -14.986, 21.814], [-6.606, -21.285, 21.918], [-10.59, -19.205, 21.947], [-6.462, -25.499, 21.928], [-10.521, -23.485, 21.929], [-9.025, -12.839, 25.358], [-4.989, -10.714, 25.358], [-9.025, -17.087, 25.358], [-4.989, -14.963, 25.358], [-9.025, -21.336, 25.358], [-4.989, -19.211, 25.358], [-9.025, -25.584, 25.358], [-4.989, -23.46, 25.358], [-11.715, -12.839, 28.86], [-7.679, -10.714, 28.86], [-11.715, -17.087, 28.86], [-7.679, -14.963, 28.86], [-11.715, -21.336, 28.86], [-7.679, -19.211, 28.86], [-11.715, -25.584, 28.86], [-7.679, -23.46, 28.86]]}, "work_of_adhesion_is_capped": "The calculated work to part is larger than the metal's own work of cohesion, so the work of adhesion is the latter. The work to part is the interface's, and a margin of under about 0.1 J/m² doesn't settle which would break first.", "notes_on_the_results": {"warnings": ["The ceramic's top, from which the height is taken, is at its highest O, and 0.25 Å above the bare face's. Of the atoms in its outer 1 Å, 6 of 9 O have risen by 0.14 to 0.25 Å and 3 of 9 O have sunk by 0.10 to 0.11 Å. The rest have kept their heights within 0.1 Å."]}, "run_times": ["search of a film's placings with PET-MAD (152 atoms): 181 s on 16 vCPUs (AMD EPYC).", "r²SCAN+rVV10 relaxation of a slab, 5 runs (32 to 152 atoms): 45 to 929 s each on 16 vCPUs (AMD EPYC, Intel Xeon).", "r²SCAN+rVV10 levels of a slab (152 atoms): 196 s on 16 vCPUs (Intel Xeon)."]}